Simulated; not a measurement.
{"formula": "ThNbC2", "space_group": "Pnma", "property": "plasma frequency and Fermi velocity", "method": {"name": "r²SCAN", "program": "The DFT code and BoltzTraP2 26.3.1", "known_error": "In our tests on 28 metals, its plasma frequencies missed the measured ones by 13% in the median and were mostly too high, most of all in the magnets Fe and FeSn, at 1.7 and 2.6 times the measured."}, "notes": ["BoltzTraP2 interpolated the bands from 390 irreducible k-points. The sums over the Fermi surface are at 300 K, without spin–orbit coupling. The plasma frequency is Drude's, unscreened. All electrons are taken to have one mean free path λ, which isn't calculated. Correlations that make electrons heavier are left out."], "values": {"plasma_frequency_eV": 2.83, "rms_fermi_velocity_1e5_m_per_s": 3.9, "resistivity_times_mean_free_path_1e-16_ohm_m2": 25.3, "lowest_plasma_frequency_eV": 2.29, "highest_plasma_frequency_eV": 3.35, "resistivity_times_mean_free_path_along_best_axis_1e-16_ohm_m2": 19.5, "resistivity_times_mean_free_path_along_worst_axis_1e-16_ohm_m2": 34.1}, "structure": {"cell": {"a": 6.001, "b": 3.531, "c": 11.385}, "sites": [["Th", "4c", 0.0822, 0.25, 0.1415], ["Nb", "4c", 0.4153, 0.25, 0.8939], ["C", "4c", 0.165, 0.25, 0.7532], ["C", "4c", 0.2166, 0.25, 0.4831]], "relaxed_in": "r²SCAN", "starting_structure": "a calculated one, made by putting other elements into a structure from the Materials Project or the Crystallography Open Database and relaxing it with the learned potential PET-OMat"}, "ground_state": {"method": "r²SCAN", "program": "dft", "energy_above_hull_meV_per_atom": 0, "magnetic_order": "none"}, "notes_on_the_results": {"notes": ["The plasma frequency is 3.35 eV along c, 2.74 along b and 2.29 along a, with a root mean square of 2.83. On their own k-mesh, these sums have 0.30 states per eV and atom at the Fermi level.", "The resistivity times λ is 19.5 × 10⁻¹⁶ Ω m² along c, 26.3 along b and 34.1 along a, with a harmonic mean of 25.3."]}, "run_times": {"this_property": ["r²SCAN single point with band energies, 5 runs (16 atoms, 210 k-points): from 14 s (bands at 66 k-points) to 27 s (bands at 320 k-points) on 16 vCPUs (Intel Xeon), summing to 1.9 min.", "BoltzTraP2, band interpolation and Boltzmann transport, 3 runs (16 atoms): from 2 s (6 bands, 66 irreducible k-points) to 5 s (7 bands, 390 irreducible k-points) on 4 vCPUs (AMD EPYC), summing to 10 s.", "Together these used 30 vCPU-minutes."]}}